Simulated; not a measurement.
{"formula": "Am6HfO12", "space_group": "R-3", "property": "relaxed structure and formation energy", "method": {"name": "r²SCAN", "program": "dft", "known_error": "On compounds of Pa to Cm in our tests, with or without rVV10, it missed over 50 measured formation enthalpies by 0.07 to 0.08 eV per atom and 147 volumes by 2.2% on average."}, "notes": ["DFT took every step of the relaxation. No distortion of lower symmetry was looked for, except any that an order of spins or orbitals brings, so the crystal may be unstable against one.", "The values with spin–orbit coupling rest on a further run, with no atom moved and the spins started along c. All the others leave it out. With Pa to Cm we haven't tested the coupling's effect on the formation energy against measurement, and it can differ much between functionals and between programs.", "The hull is built from a list of measured and predicted phases of these elements, in the same method. Most of those were relaxed by a learned potential and then loosely by DFT, which in a few left the potential's cell as it was.", "In our tests the cohesive energies of 22 transition metals missed by 0.4 eV per atom on average, and a compound carries its elements' errors in proportion.", "In our tests the cohesive energies of Th to Cm missed by up to 1 eV per atom.", "The density takes Am's mass number as 243.", "The states at the Fermi level are averaged over about 0.1 eV.", "A label such as O1 counts that element's sites, in the structure's order.", "Our list of phases has no other structure of this formula, so none was compared.", "Nearly all the compounds of Am from which the hull is built are copies of like elements' compounds, so a missing competing phase is likelier than usual.", "A partly filled 5f shell has several states in r²SCAN, and a calculation can end in one that is up to 0.1 eV per atom above the lowest, with another gap and another ranking of the magnetic orders. In our tests against measurement, r²SCAN bound trivalent americium too weakly, by about 0.8 eV for each Am atom, and tetravalent by 0.4. So it can make americium divalent where it really isn't.", "The moments on americium are the spins alone, without the orbital moment, which opposes the spin and is usually as large or larger. The real moments on americium, and their order, may be quite different, or they may vanish.", "Americium has no stable isotope, so this crystal is radioactive.", "r²SCAN can give a metal moments that are too large, or that the real one lacks, and can choose the wrong order."], "caution": "Some of these results are doubtful; see the notes after them.", "structure": {"cell": {"a": 10.019, "c": 9.548}, "sites": [["Am", "18f", 0.0491, 0.2574, 0.6557], ["Hf", "3a", 0, 0, 0], ["O", "18f", 0.0336, 0.2247, 0.4012], ["O", "18f", 0.0403, 0.1992, 0.8916]], "relaxed_in": "r²SCAN", "before_relaxation": {"source": "a guess, made by putting other elements into another crystal's structure, with its cell estimated from like compounds, by learned potentials and a fit to DFT's volumes", "space_group": "R-3", "cell": {"a": 9.97, "c": 9.413}, "sites": [["Am", "18f", 0.0496, 0.2566, 0.656], ["Hf", "3a", 0, 0, 0], ["O", "18f", 0.0368, 0.2243, 0.4008], ["O", "18f", 0.0424, 0.1987, 0.8915]]}}, "values": {"formation_energy_eV_per_atom": -3.329, "energy_above_hull_meV_per_atom": 0, "cohesive_energy_eV_per_atom": 6.18, "band_gap_eV": 0.0, "states_at_fermi_level_per_eV_per_atom": 0.55, "unenhanced_sommerfeld_coefficient_mJ_per_K2_per_mol_of_atoms": 1.3, "density_g_per_cm3": 10.98, "volume_Å3_per_atom": 14.56, "magnetic_order": "ferromagnetic", "kind_of_order_is_decided_in_this_method": true, "net_moment_μB_per_formula_unit": 34.0, "formation_energy_with_spin_orbit_eV_per_atom": -3.399, "band_gap_with_spin_orbit_eV": 0.0, "states_at_fermi_level_with_spin_orbit_per_eV_per_atom": 0.64, "dimensions_of_bonding": 3, "is_polar": false, "nearest_neighbours_Å": {"Hf–O": 2.1, "Am–O": 2.24}, "neighbours": {"Am": "7 O at 2.24 to 2.56 Å", "Hf": "6 O at 2.10 Å [HfO₆ octahedron, angles 82 to 98°]", "O1": "4 Am at 2.24 to 2.45 Å", "O2": "1 Hf at 2.10 Å and 3 Am (1 at 2.32, 1 at 2.40 and 1 at 2.56 Å)"}, "shortest_distances_of_other_pairs_Å": {"Am–Hf": 3.64, "Am–Am": 3.65}, "lowest_mixture_of_other_formulas": [{"formula": "Am7O12", "space_group": "R-3", "share_of_atoms": 0.667, "formation_energy_eV_per_atom": -3.207, "structure_is_by_analogy": true}, {"formula": "Am2Hf2O7", "space_group": "Fd-3m", "share_of_atoms": 0.289, "formation_energy_eV_per_atom": -3.595, "structure_is_by_analogy": true}, {"formula": "Am2O3", "space_group": "Ia-3", "share_of_atoms": 0.044, "formation_energy_eV_per_atom": -3.215}], "energy_above_that_mixture_meV_per_atom": -9}, "notes_on_the_results": {"notes": ["Through its 7 O, Am shares edges with 8 Am and 1 Hf, and corners with 2 Am and 1 Hf. Through its 6 O, Hf shares edges with 6 Am, and corners with 6 Am.", "The formation energy is relative to distorted double hcp Am (antiferromagnetic in r²SCAN, unlike the real metal), hcp Hf and O₂ molecules.", "The relaxed crystal is itself among the listed phases, one built by analogy with a form of Pu₆HfO₁₂.", "r²SCAN puts the filled 5f levels of americium too high and the empty ones too low, which can close a gap, and then makes its magnetic order unreliable. Such salts are usually insulators, so the real crystal may well have a gap."]}, "run_times": {"relaxation_and_ground_state": ["r²SCAN single point (19 atoms, 54 k-points, spin-polarised): 95 s on 4 vCPUs (Intel Xeon).", "r²SCAN single point, 17 runs (spin-polarised): from 21 s (19 atoms, 81 k-points, light settings) to 13 min (38 atoms, 192 k-points) on 16 vCPUs, summing to 35 min.", "r²SCAN relaxation, 3 runs (spin-polarised): from 3.1 min (19 atoms, 160 k-points, 7 steps) to 14 min (76 atoms, 49 k-points, 8 steps) on 16 vCPUs, summing to 29 min.", "r²SCAN single point with band energies, 2 runs (19 atoms, 324 k-points, spin-polarised): 84 s (bands at 156 k-points) and 2.8 min (bands at 26 k-points) on 16 vCPUs.", "r²SCAN single point with density of states (19 atoms, 81 k-points, 648-point k-mesh for the density of states, spin-polarised): 66 s on 16 vCPUs (Intel Xeon).", "r²SCAN+SOC single point with density of states (19 atoms, 81 k-points, 648-point k-mesh for the density of states): 12 min on 16 vCPUs (Intel Xeon).", "Together these used 22 vCPU-hours."]}}